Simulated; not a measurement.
{"formula": "Cu2HgS", "space_group": "I-42d", "property": "Bader charges", "method": {"name": "r²SCAN, with Bader's analysis of the density", "program": "our DFT code", "known_error": "In our tests on over 100 crystals, our DFT code's and VASP's mean charges of an element differed by 0.01 e in the median, and by about 0.3 e at most, in perchlorates, where our DFT code's match a calculation with all the electrons."}, "notes": ["A Bader charge is not an oxidation state: in a salt it's usually smaller, and in an alloy it also counts how the atoms share the space.", "Our own script averages the atoms' charges, and gives any maximum of the density on a bond between two like atoms of a non-metal or metalloid to those atoms.", "The values leave out spin–orbit coupling.", "The remaining notes are on the crystal's structure and ground state.", "r²SCAN puts Cu's and Ag's filled d levels too high, so such a compound's gap is typically 0.6 to 1.1 eV too narrow, and can close."], "structure": {"cell": {"a": 5.258, "c": 12.357}, "sites": [["Cu", "8d", 0.3635, 0.25, 0.125], ["Hg", "4a", 0, 0, 0], ["S", "4b", 0, 0, 0.5]], "relaxed_in": "r²SCAN", "starting_structure": "a calculated one from the Alexandria database"}, "values": {"mean_charges_e": {"Cu": 0.43, "Hg": -0.06, "S": -0.8}, "mean_basin_volumes_Å3": {"Cu": 15.5, "Hg": 31.8, "S": 22.6}}, "ground_state": {"method": "r²SCAN", "program": "our DFT code", "energy_above_hull_meV_per_atom": 74, "magnetic_order": "none"}, "run_times": {"this_property": ["Our DFT code, r²SCAN single point with Bader charges (8 atoms, 200 k-points): 28 s on 4 vCPUs (Intel Xeon)."]}}